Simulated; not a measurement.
{"formula": "BaPdZn", "space_group": "P-6m2", "property": "relaxed structure and formation energy", "method": {"name": "r²SCAN", "program": "dft", "known_error": "On alloys and other crystals with few anions or none in our tests, it missed measured formation enthalpies by 0.05 eV per atom and volumes by 1.5% on average. Its competing phases and elements may have used any of our builds. Put on one zero, their energies agreed within 0.13 meV per atom in nine of ten, but about one magnetic run in fifty ended in another state."}, "notes": ["A learned potential took the relaxation's first steps, and DFT finished it. No distortion of lower symmetry was looked for, except any that an order of spins or orbitals brings, so the crystal may be unstable against one.", "The hull is built from a list of measured and predicted phases of these elements, in the same method. Most of those were relaxed by a learned potential and then loosely by DFT, which in a few left the potential's cell as it was.", "In our tests the cohesive energies of 22 transition metals missed by 0.4 eV per atom on average, and a compound carries its elements' errors in proportion.", "The states at the Fermi level are averaged over about 0.1 eV.", "The formation energy is relative to bcc Ba, fcc Pd (ferromagnetic in r²SCAN, unlike the real metal; the moments lower that metal by about 10 meV per Pd atom) and hcp Zn."], "values": {"formation_energy_eV_per_atom": -0.539, "energy_above_hull_meV_per_atom": 7, "cohesive_energy_eV_per_atom": 3.08, "band_gap_eV": 0.0, "states_at_fermi_level_per_eV_per_atom": 0.43, "unenhanced_sommerfeld_coefficient_mJ_per_K2_per_mol_of_atoms": 1.02, "density_g_per_cm3": 6.43, "volume_Å3_per_atom": 26.62, "magnetic_order": "none", "dimensions_of_bonding": 3, "is_polar": false, "nearest_neighbours_Å": {"Pd–Zn": 2.58, "Ba–Pd": 3.46}, "neighbours": {"Ba": "6 Pd at 3.46 Å and 6 Zn at 3.46 Å", "Pd": "3 Zn at 2.58 Å and 6 Ba at 3.46 Å", "Zn": "3 Pd at 2.58 Å and 6 Ba at 3.46 Å"}, "lowest_mixture_of_other_formulas": [{"formula": "Ba2PdZn", "space_group": "R3m", "share_of_atoms": 0.444, "formation_energy_eV_per_atom": -0.456, "structure_is_from": "OQMD"}, {"formula": "BaPd3Zn2", "space_group": "P6/mmm", "share_of_atoms": 0.333, "formation_energy_eV_per_atom": -0.656, "structure_is_from": "Alexandria"}, {"formula": "BaPdZn2", "space_group": "Cmcm", "share_of_atoms": 0.222, "formation_energy_eV_per_atom": -0.471, "structure_is_from": "OQMD"}], "energy_above_that_mixture_meV_per_atom": -13}, "structure": {"cell": {"a": 4.46, "c": 4.635}, "sites": [["Ba", "1a", 0, 0, 0], ["Pd", "1d", "1/3", "2/3", 0.5], ["Zn", "1f", "2/3", "1/3", 0.5]], "relaxed_in": "r²SCAN", "before_relaxation": {"source": "a calculated one from the Alexandria database", "space_group": "P-6m2", "cell": {"a": 4.522, "c": 4.625}, "sites": [["Ba", "1a", 0, 0, 0], ["Pd", "1d", "1/3", "2/3", 0.5], ["Zn", "1f", "2/3", "1/3", 0.5]]}}, "notes_on_the_results": {"notes": ["The crystal lies 7 meV per atom above another structure of this formula, one from OQMD in space group P6_3/mmc. That structure has a formation energy of −0.546 eV per atom and 26.6 Å³ per atom, and is listed with 6 atoms in its primitive cell. On its own mesh of k-points, that structure's gap is zero in r²SCAN.", "No lower state came from starting with parallel or opposed spins."]}, "run_times": {"relaxation_and_ground_state": ["The learned potential PET-MAD, first guess at the structure, which DFT may not use (3 atoms): 11 s on 4 vCPUs (AMD EPYC).", "r²SCAN single point, 8 runs: from 7 s (3 atoms, 8×8×8 k-mesh, light settings) to 25 s (6 atoms, 256 k-points, spin-polarised, light settings) on 4 vCPUs (AMD EPYC), summing to 1.8 min.", "r²SCAN relaxation (3 atoms, 648 k-points, 5 steps): 13 s on 4 vCPUs (AMD EPYC).", "r²SCAN relaxation (3 atoms, 3,150 k-points, 4 steps): 10 s on 16 vCPUs (AMD EPYC).", "r²SCAN single point with band energies (3 atoms, 9×9×9 k-mesh, bands at 228 k-points): 13 s on 4 vCPUs (AMD EPYC).", "Together these used 12 vCPU-minutes."]}}